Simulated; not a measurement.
{"formula": "SrBiO(BO3)", "space_group": "P2_1/c", "property": "refractive index and optical absorption", "method": {"name": "r²SCAN with spin–orbit coupling, by independent particles, with the shift that would give HSE06's gap without the coupling, and without excitons, local fields or phonons", "program": "dft", "known_error": "In our tests it missed 15 measured gaps of compounds of Tl, Pb or Bi by 0.4 eV on average, mostly too low, and eight refractive indices were 4% too high."}, "notes": ["Each transition is smeared by 0.1 eV, which limits how well an onset is placed.", "Local fields, which are strong in a molecule or a molecular ion, would lower the index most along its bonds, and can halve the birefringence.", "The remaining notes are on the crystal's structure and ground state.", "With spin–orbit coupling a gap in r²SCAN is usually too narrow, so it needn't be nearer the real one than the gap without."], "structure": {"cell": {"a": 7.743, "b": 6.599, "c": 11.046, "beta": 134.41}, "sites": [["Sr", "4e", 0.0371, 0.0314, 0.3213], ["Bi", "4e", 0.3077, 0.0168, 0.145], ["B", "4e", 0.4856, 0.2487, 0.4684], ["O", "4e", 0.0184, 0.6431, 0.5949], ["O", "4e", 0.2814, 0.2366, 0.7942], ["O", "4e", 0.2882, 0.7066, 0.4682], ["O", "4e", 0.4568, 0.1866, 0.5716]], "relaxed_in": "r²SCAN", "starting_structure": "a guess, made by putting other elements into another crystal's structure, and relaxing or resizing it with learned potentials"}, "values": {"refractive_index_at_long_wavelengths": 1.98, "electronic_permittivity": 3.91, "refractive_index_at_589_nm": 2.03, "refractive_index_at_589_nm_by_polarisation": {"along b": 1.99, "perpendicular to the bc plane": 2.01, "along c": 2.09}, "birefringence_at_long_wavelengths": 0.088, "birefringence_at_589_nm": 0.101, "abbe_number": 24, "onset_of_direct_absorption_at_1_per_μm_eV": 4.32, "onset_above_band_gap_eV": 0.08, "onset_of_direct_absorption_at_10_per_μm_eV": 4.57, "direct_absorption_at_589_nm_per_μm": 0, "efficiency_of_an_ideal_solar_cell_0.5_μm_thick_by_direct_absorption_percent": 0.0}, "ground_state": {"method": "r²SCAN", "program": "dft", "energy_above_hull_meV_per_atom": 0, "magnetic_order": "none"}, "notes_on_the_results": {"notes": ["Every transition is moved up by 0.72 eV, which without the coupling would make the least direct gap 4.74 eV, as in HSE06. The coupling narrows r²SCAN's least direct gap by 0.43 eV, to 3.60 eV, which the shift makes 4.31 eV. It narrows r²SCAN's band gap by 0.41 eV, and the same change turns the 4.65 eV in HSE06 into 4.24 eV.", "The polarisations' onsets lie close together: their spread, from where one reaches 1 per μm to where all do, is 0.08 eV.", "Up to 11 eV, the mean ε₂, smoothed, has peaks of 3.3 at 5.1 eV and 4.1 at 7.8 eV.", "Without the coupling, by the same functional and shift, absorption would reach 1 per μm at 4.78 eV, which is 0.13 eV above its band gap of 4.65 eV; the spread between polarisations would be 0.11 eV; the index at 589 nm would be 2.00; the Abbe number would be 29.3; a film's efficiency would be 0.0%.", "The remaining notes are on the crystal's structure and ground state.", "Without spin–orbit coupling, a wide gap in r²SCAN of an oxide of Bi is typically within about 10% of the measured edge of absorption."]}, "run_times": {"this_property": ["r²SCAN single point (28 atoms, 24 k-points): 16 s on 4 vCPUs (AMD EPYC).", "HSE06 single point with band energies (28 atoms, 3×3×3 k-mesh, bands at 9 k-points): 68 s on 16 vCPUs (AMD EPYC).", "r²SCAN+SOC single point with band energies (28 atoms, 24 k-points, with a search for the band edges over many further k-points): 27 s on 16 vCPUs (AMD EPYC).", "r²SCAN+SOC single point with independent-particle optics (28 atoms, 75 k-points, 600-point k-mesh for the optics, 212 empty bands): 51 min on 32 vCPUs (AMD EPYC).", "r²SCAN single point with independent-particle optics, 2 runs (28 atoms, 106 empty bands): 3.1 min (48 k-points) and 4.0 min (75 k-points, 600-point k-mesh for the optics) on 16 vCPUs (AMD EPYC).", "Together these used 29 vCPU-hours."]}}